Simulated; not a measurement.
{"formula": "K3ScV2O8", "space_group": "P-3m1", "property": "large polarons", "method": {"name": "r²SCAN, by Fröhlich's model and Feynman's solution of it, from the band masses, the Born charges and the vibrations at Γ", "program": "dft", "known_error": "In our tests on six simple semiconductors and halides, the electrons' coupling lay within 20% of the value that follows from measurements in five (listed by Devreese, arXiv:cond-mat/0004497) and was half of it in CuCl (whose measured phonon we took from memory), and holes, edges of d or f bands and compounds of Pb, Bi or Po weren't tested."}, "notes": ["Masses are in electron masses, at the polar phonons' energy from each band edge, and α is the Fröhlich coupling. The model leaves out short-range forces, which can trap a carrier whatever its α.", "The remaining notes are on the crystal's structure and ground state.", "In a chromate or an alkali metal's vanadate, the gap in r²SCAN can be too wide, as four were by 15 to 23% in our tests."], "values": {"electron_frohlich_coupling": 4.64, "electron_polaron_binding_meV": 260, "electron_polaron_mass_m_e": 5.6, "hole_frohlich_coupling": 6.67, "hole_polaron_binding_meV": null, "hole_polaron_mass_m_e": null, "mean_longitudinal_polar_phonon_meV": 52}, "structure": {"cell": {"a": 5.755, "c": 7.422}, "sites": [["K", "1a", 0, 0, 0], ["K", "2d", "1/3", "2/3", 0.317], ["Sc", "1b", 0, 0, 0.5], ["V", "2d", "1/3", "2/3", 0.7502], ["O", "2d", "1/3", "2/3", 0.9718], ["O", "6i", 0.1704, 0.8296, 0.6681]], "relaxed_in": "r²SCAN", "starting_structure": "a measured one from the Crystallography Open Database"}, "ground_state": {"method": "r²SCAN", "program": "dft", "energy_above_hull_meV_per_atom": 0, "magnetic_order": "none"}, "notes_on_the_results": {"notes": ["ε∞ is 3.36 and ε₀ is 12.5, and 1/ε∞ − 1/ε₀, as a mean over directions, is 0.215. The longitudinal polar modes that screen most lie between 16 and 121 meV. One mean stands for them only roughly.", "Electrons, at Γ: the conductivity mass is 1.5, and α uses ⟨√m⟩² = 1.5, over 2 bands. Summed over the polar modes, α is 4.64, and with a mean phonon of 52 meV the length √(ħ/2mω) is 6.9 Å. The polaron is bound by 260 meV, and its mass is 5.6. The bands' mixing, which is left out, would make the polaron heavier. By direction and band, the masses run from about 0.88 to 3.0 or more, so one mass stands for them only roughly.", "Holes, at M: the conductivity mass is 2.6, and α uses ⟨√m⟩² = 3.1. Summed over the polar modes, α is 6.67, and with a mean phonon of 52 meV the length √(ħ/2mω) is 4.9 Å. The polaron is bound by 399 meV, and its mass is 93. With the band's anisotropy, the coupling is taken to add to the polaron's mass as α = 8.16 would in a round band. By direction and band, the masses run from about 1.6 to 12 or more, so one mass stands for them only roughly. The polaron's binding and mass count as no value, since so strongly coupled a carrier may well trap itself and hop, which a large polaron's model doesn't describe."]}, "run_times": {"this_property": ["r²SCAN DFPT Γ-point phonons, permittivity and Born charges with their ground state (14 atoms, 48 k-points, further k-points of its own for the field's response): 21 s on 16 vCPUs (AMD EPYC).", "r²SCAN single point with band energies (14 atoms, 48 k-points, bands at 56 k-points): 15 s on 4 vCPUs (AMD EPYC).", "r²SCAN single point with band energies (14 atoms, 48 k-points, bands at 98 k-points): 9 s on 16 vCPUs (AMD EPYC).", "Together these used 9.0 vCPU-minutes."]}}